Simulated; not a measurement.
{"formula": "YMo16O44", "space_group": "P1", "property": "band gap and magnetic moments under pressure", "method": {"name": "r²SCAN+U (U = 2.7 eV on Mo), from cells of slightly less and more volume with the shape and atoms relaxed, at 0 K", "program": "dft", "known_error": "In our tests of r²SCAN on nine mostly stiff crystals without moments, the gap's dE/d ln V was on average 1.0 eV from the measured one and its dE/dP 7 meV per GPa, though a soft crystal's error per GPa can be many times that, and those tests say nothing of a magnet's slopes."}, "notes": ["The remaining notes are on the crystal's structure and ground state.", "The gap in r²SCAN+U may be too narrow, but a U on Mo or W can also open a gap in a crystal that is really a metal.", "r²SCAN+U can choose the wrong magnetic order, or give one to a crystal that really has none.", "With a U, an order of the d orbitals can distort a crystal far more than it really does."], "caution": "Some of these results are doubtful; see the notes after them.", "structure": {"cell": {"a": 10.884, "b": 10.9, "c": 11.18, "alpha": 90.25, "beta": 118.83, "gamma": 119.95}, "sites": [["Y", "1a", 0, 0, 0], ["Mo", "1a", 0.1989, 0.3421, 0.625], ["Mo", "1a", 0.2303, 0.5761, 0.3822], ["Mo", "1a", 0.2544, 0.6285, 0.8704], ["Mo", "1a", 0.2725, 0.8376, 0.1505], ["Mo", "1a", 0.2786, 0.8586, 0.624], ["Mo", "1a", 0.2844, 0.1231, 0.8527], ["Mo", "1a", 0.2998, 0.1494, 0.4424], ["Mo", "1a", 0.313, 0.4349, 0.147], ["Mo", "1a", 0.6917, 0.57, 0.8525], ["Mo", "1a", 0.7057, 0.8534, 0.5582], ["Mo", "1a", 0.7222, 0.881, 0.1492], ["Mo", "1a", 0.7257, 0.1485, 0.3772], ["Mo", "1a", 0.7337, 0.163, 0.8497], ["Mo", "1a", 0.7545, 0.3763, 0.1284], ["Mo", "1a", 0.778, 0.4286, 0.6245], ["Mo", "1a", 0.8041, 0.655, 0.3771], ["O", "1a", 0.0009, 0.5258, 0.7486], ["O", "1a", 0.0077, 0.4795, 0.2538], ["O", "1a", 0.0436, 0.7697, 0.5039], ["O", "1a", 0.0922, 0.8396, 0.084], ["O", "1a", 0.1709, 0.0074, 0.9196], ["O", "1a", 0.1756, 0.0885, 0.255], ["O", "1a", 0.1755, 0.1994, 0.7428], ["O", "1a", 0.2048, 0.1983, 0.5082], ["O", "1a", 0.2265, 0.4622, 0.4958], ["O", "1a", 0.2312, 0.4787, 0.7439], ["O", "1a", 0.2325, 0.4971, 0.0002], ["O", "1a", 0.2407, 0.4457, 0.2579], ["O", "1a", 0.2457, 0.2525, 0.0832], ["O", "1a", 0.2607, 0.7227, 0.4917], ["O", "1a", 0.2709, 0.7125, 0.2519], ["O", "1a", 0.2778, 0.7786, 0.006], ["O", "1a", 0.279, 0.7568, 0.7466], ["O", "1a", 0.3058, 0.022, 0.7478], ["O", "1a", 0.3152, 0.0048, 0.5051], ["O", "1a", 0.4584, 0.0208, 0.2623], ["O", "1a", 0.4657, 0.4451, 0.7507], ["O", "1a", 0.4921, 0.269, 0.9966], ["O", "1a", 0.4982, 0.6936, 0.4954], ["O", "1a", 0.5058, 0.3086, 0.507], ["O", "1a", 0.5149, 0.7348, 0.0021], ["O", "1a", 0.5381, 0.5559, 0.2498], ["O", "1a", 0.545, 0.9804, 0.7377], ["O", "1a", 0.6896, 0.997, 0.4959], ["O", "1a", 0.6973, 0.9791, 0.2523], ["O", "1a", 0.728, 0.2453, 0.2514], ["O", "1a", 0.7294, 0.2231, 0.9942], ["O", "1a", 0.7353, 0.2877, 0.7489], ["O", "1a", 0.7427, 0.2788, 0.5026], ["O", "1a", 0.7595, 0.7526, 0.9203], ["O", "1a", 0.764, 0.5667, 0.741], ["O", "1a", 0.7757, 0.5062, 0.9963], ["O", "1a", 0.7769, 0.5273, 0.2535], ["O", "1a", 0.7766, 0.541, 0.4988], ["O", "1a", 0.7989, 0.8062, 0.49], ["O", "1a", 0.8285, 0.8041, 0.2585], ["O", "1a", 0.8337, 0.9152, 0.7461], ["O", "1a", 0.8404, 0, 0.086], ["O", "1a", 0.9147, 0.1617, 0.9162], ["O", "1a", 0.9625, 0.2334, 0.4985]], "relaxed_in": "r²SCAN+U (U = 2.7 eV on Mo)", "starting_structure": "a calculated one from the Materials Cloud three-dimensional crystals database, as copied in the data set Massive Atomic Diversity"}, "values": {"gap_slope_with_pressure_meV_per_GPa": 21.7, "gap_slope_with_log_volume_eV": -0.73, "least_direct_gap_slope_with_log_volume_eV": -0.55, "log_moment_slope_with_log_volume": 0.13, "hydrostatic_bulk_modulus_GPa": 33.8}, "ground_state": {"method": "r²SCAN+U", "program": "dft", "energy_above_hull_meV_per_atom": 3, "band_gap_eV": 0.9, "magnetic_order": "ferrimagnetic"}, "notes_on_the_results": {"notes": ["With 2% less and more volume (steps of 0.02 in ln V), and the shape and atoms relaxed, in the same magnetic order, the pressure changes by +0.72 and −0.63 GPa, which is a bulk modulus of 33.8 GPa. Each 1% of volume changes a by 0.42%, b by 0.43% and c by 0.24%, and the angles too.", "The r²SCAN+U gap changes by +16 meV when squeezed and by −13 meV when stretched, so dE/d ln V is −0.73 eV and dE/dP is 21.7 meV per GPa.", "The least direct gap changes by +12 meV when squeezed and by −10 meV when stretched, so its dE/d ln V is −0.55 eV and its dE/dP is 16.3 meV per GPa.", "The integral of the spin density's size, which is 0.19 μB per atom, changes by −0.28% when squeezed and by +0.26% when stretched, so d ln m/d ln V is 0.13. The net moment doesn't change.", "A slope of under 1 eV in the volume is within the method's error, so even its sign is unsure.", "The remaining notes are on the crystal's structure and ground state.", "The crystal's relaxation began in space group R-3 with 61 atoms in the primitive cell, and didn't keep that symmetry."]}, "run_times": {"this_property": ["r²SCAN+U relaxation in a fixed cell, 9 runs (61 atoms, 48 k-points, spin-polarised): from 8.0 min (5 steps) to 19 min (11 steps) on 16 vCPUs (AMD EPYC), summing to 2.3 h.", "r²SCAN+U single point with band energies, 3 runs (61 atoms, 48 k-points, bands at 73 k-points, spin-polarised): 5.3 to 6.1 min each on 16 vCPUs (AMD EPYC), summing to 18 min.", "Together these used 42 vCPU-hours."]}}